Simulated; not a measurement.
{"material": "amorphous SiO₂/largely crystalline HfO₂ with an oxide layer of 75% Pm and 25% Eu", "family": "dipole layers between amorphous silica and largely crystalline hafnia", "design": {"dopant": "Eu", "codopant": "Pm", "share": 75}, "added_cations_1e14_per_cm2": {"Eu": 1.81, "Pm": 5.44}, "method": "Learned potentials made this structure. NEP89 quenched the two films, and PET-MAD relaxed them, and then, with every mass set to 25 u, melted the middle of the stack at 5000 K, held it at 3200 K for 4.5 ps, cooled it to 1400 K in 9 ps and then to 100 K, and relaxed it. r²SCAN in VASP at 420 eV (PAW, Γ point, dipole correction) then relaxed it for up to 12 steps, towards 0.12 eV/Å. Atoms tagged 0 stayed where the potentials put them, and those tagged 2 moved as one body. A threshold shift is the vacuum step of a blank, which is the same stack with a layer of HfO₂, less this stack's. The learned potential is poor for open 4f shells, so it melted Y in place of Eu, and only the DFT relaxation tells the two apart. There Eu is trivalent, with its 4f electrons held in the core, so their levels are left out of the gap. The learned potential is poor for open 4f shells, so it melted La in place of Pm, and only the DFT relaxation tells the two apart. There Pm is trivalent, with its 4f electrons held in the core, so their levels are left out of the gap. Our DFT code has no PAW file of Eu, Gd or Yb with 4f in the core, so VASP calculated these cells. The undoped ones are our DFT code's.", "check_against_measurements": "This method missed its check: for six elements, differences between mean shifts were 0.32 V off, where 0.25 was allowed and predicting no change gives 0.44. That supports a large change's direction, and not its size. The other quantities are unchecked. No measured shift was compared for Eu. No measured shift was compared for Pm.", "limits": "There is no silicon channel, gate metal or fixed charge, and the layer was put at the interface by hand. The potentials have no explicit long-range electrostatics. PET-MAD's energies favour large dipoles more than r²SCAN's do, so it probably exaggerates differences between layers. The slab's free faces can set its gap. The melt's height is fixed by an assumed volume for each oxide, which the added thickness mostly repeats.", "note": "This is one small glass. Its step scatters from glass to glass by 0.6 to 1.2 V, depending on the layer, so only the mean of many is a prediction. A state's shares are of its weight inside VASP's PAW spheres, and another division would give other shares.", "caution": "Some of these results are doubtful; see the notes after them.", "zero_of_the_shifts": "The blank only adds HfO₂ to HfO₂, which should shift nothing, yet its vacuum step lies 0.26 ± 0.05 V from that of the stack with no layer, for an unknown cause. So the zero of these shifts is unsure by about that much, and those from the blank were mostly more negative than the measured ones.", "threshold_shift_of_all_cells_V": {"mean": -0.5, "standard_error": 0.063, "cells": 128, "mean_from_the_stack_with_no_layer": -0.236}, "r2SCAN": {"vacuum_step_hafnia_less_silica_eV": -2.104, "slab_gap_eV": 3.957, "highest_filled_state_shares": {"O": 0.98, "Si": 0.0, "Hf": 0.0, "Pm": 0.02, "Eu": 0.0}, "lowest_empty_state_shares": {"O": 0.18, "Si": 0.02, "Hf": 0.24, "Pm": 0.16, "Eu": 0.4}, "threshold_shift_V": 1.153, "largest_force_left_eV_per_angstrom": 0.14, "dopants": {"Eu": {"effective_coordination_number": 5.16, "oxygen_bond_angstrom": 2.292, "share_of_its_oxygens_on_Si": 0.3, "share_of_its_oxygens_on_Hf": 0.6}, "Pm": {"effective_coordination_number": 5.19, "oxygen_bond_angstrom": 2.333, "share_of_its_oxygens_on_Si": 0.5, "share_of_its_oxygens_on_Hf": 0.54}}, "Si_O_Si_bridges": 41, "oxygens_on_one_Si": 14, "O_O_bonds": 0}, "structure_from_the_learned_potentials": {"cell_angstrom": [10.5, 10.5, 29.0], "elements": "O O O O Si O O Si O O O Si O O Si O O Si O O O O O O O O O O Si O Si O Si O O Si O Si O O O O Si O Si O O Si O O Si Si Si O O Si O O O O O Si Si O Si Si O Si Si Si O O O O O O O O O O Hf Hf Hf Hf Hf O Hf O O Hf Hf O O O O O O O O Hf O O O Hf Hf O Hf O O Hf Hf O Hf O O Hf O O O O O O Hf O O Hf Hf Hf O O Hf Hf Hf O Hf O O O O O O O O O Pm O Pm O O Pm Eu Pm O O Pm O Eu O O O O O Pm O", "tags": "01000010101100001000110010110110011101110110101010101000111111100011011021212121222121112212122222112212122111122221211112211211211122221111122111111111111111111111", "positions_angstrom": [[1.927, 1.31, 7.451], [8.118, 9.967, 12.947], [3.949, 4.829, 5.68], [0.362, 1.265, 5.33], [1.901, 1.433, 5.818], [4.692, 8.739, 5.196], [7.681, 9.243, 9.675], [2.369, 4.428, 5.81], [9.512, 1.387, 11.642], [0.579, 6.617, 7.254], [3.757, 4.16, 15.21], [7.363, 6.136, 10.573], [9.398, 4.539, 7.031], [5.057, 4.369, 7.88], [8.849, 8.543, 5.875], [2.846, 0.21, 5.304], [5.886, 10.276, 11.266], [0.757, 1.27, 8.567], [10.086, 7.746, 5.154], [2.122, 8.178, 5.675], [7.419, 1.906, 13.506], [9.447, 3.829, 16.556], [7.41, 8.107, 5.242], [7.438, 3.297, 8.256], [3.296, 3.484, 12.586], [5.612, 6.641, 6.489], [5.144, 8.293, 9.67], [2.987, 6.021, 13.487], [5.364, 5.053, 6.45], [0.03, 3.856, 11.718], [3.84, 4.596, 13.639], [6.166, 9.104, 7.314], [8.04, 3.655, 6.779], [1.518, 1.621, 12.149], [0.074, 5.186, 9.395], [8.678, 8.08, 9.022], [9.86, 1.13, 7.763], [3.124, 1.876, 12.433], [3.874, 1.128, 13.667], [0.621, 2.463, 9.685], [2.357, 2.89, 5.256], [9.955, 8.015, 9.952], [10.167, 4.658, 15.328], [6.804, 4.389, 5.968], [0.308, 2.344, 11.283], [1.598, 4.3, 7.265], [0.049, 6.168, 15.942], [5.981, 8.136, 6.006], [5.722, 2.484, 9.978], [1.528, 5.65, 5.055], [5.142, 1.007, 10.304], [9.491, 1.085, 6.176], [6.105, 3.785, 9.062], [8.904, 10.156, 5.724], [3.611, 9.394, 7.502], [0.962, 7.053, 5.736], [8.701, 5.604, 11.317], [0.765, 6.276, 11.862], [7.778, 6.713, 9.13], [1.008, 10.487, 9.503], [6.342, 4.929, 10.216], [8.723, 0.971, 13.066], [6.414, 8.823, 10.583], [8.875, 8.168, 7.45], [4.966, 9.235, 8.393], [0.256, 5.11, 7.769], [6.751, 7.454, 11.439], [10.288, 5.302, 11.006], [3.306, 9.262, 5.902], [1.905, 7.052, 12.771], [5.066, 0.276, 8.904], [8.444, 2.309, 5.956], [2.571, 6.586, 23.883], [2.532, 0.186, 20.126], [2.566, 1.337, 23.886], [6.041, 0.186, 20.233], [6.068, 9.026, 23.942], [7.861, 2.94, 18.314], [4.316, 1.376, 21.932], [4.036, 5.504, 18.198], [9.569, 5.215, 22.412], [4.319, 2.63, 23.516], [0.82, 7.878, 23.513], [0.796, 7.991, 15.939], [7.817, 7.879, 23.513], [1.102, 7.827, 13.986], [0.865, 6.873, 19.777], [2.598, 8.024, 19.709], [7.818, 1.379, 21.931], [0.819, 2.628, 23.514], [0.803, 1.537, 19.86], [2.569, 9.027, 23.945], [5.037, 8.036, 18.41], [0.82, 4.1, 22.125], [0.815, 1.378, 21.93], [2.569, 3.778, 23.943], [9.567, 6.583, 23.884], [7.816, 6.629, 21.929], [4.283, 0.116, 18.14], [2.417, 9.588, 18.197], [6.067, 6.586, 23.883], [9.569, 3.774, 23.937], [7.696, 8.179, 18.327], [2.571, 10.465, 22.417], [9.449, 9.396, 18.56], [6.068, 1.337, 23.886], [6.068, 5.215, 22.412], [9.608, 2.682, 20.062], [9.553, 5.456, 20.291], [9.592, 4.084, 18.594], [4.36, 1.473, 19.797], [7.818, 9.352, 22.126], [6.069, 10.466, 22.416], [9.569, 9.023, 23.937], [6.069, 3.777, 23.94], [7.72, 1.537, 19.784], [4.316, 6.627, 21.926], [0.81, 3.649, 14.889], [8.111, 5.58, 18.238], [0.941, 2.852, 18.193], [9.482, 0.171, 20.266], [4.318, 4.1, 22.126], [4.318, 7.877, 23.513], [9.585, 8.954, 16.352], [0.863, 5.361, 18.447], [7.819, 2.63, 23.514], [7.977, 6.771, 19.836], [6.106, 9.617, 17.584], [4.319, 9.35, 22.127], [2.591, 5.498, 20.318], [2.517, 4.104, 18.779], [4.238, 6.835, 19.756], [9.57, 10.465, 22.414], [0.822, 9.351, 22.127], [2.569, 5.215, 22.413], [7.818, 4.102, 22.124], [2.57, 2.721, 20.195], [6.094, 5.796, 20.141], [5.969, 2.709, 19.996], [5.835, 0.521, 16.007], [2.144, 0.252, 16.381], [9.569, 1.333, 23.886], [0.818, 6.626, 21.929], [4.111, 2.883, 18.118], [4.369, 6.538, 16.081], [3.768, 1.285, 11.069], [0.161, 1.614, 16.1], [5.41, 4.936, 13.388], [2.719, 8.128, 16.625], [3.832, 1.712, 16.039], [7.027, 3.97, 14.36], [8.05, 6.891, 16.212], [9.609, 7.993, 20.06], [2.475, 8.229, 11.865], [0.547, 9.403, 11.311], [0.59, 0.2, 18.321], [6.117, 4.228, 18.368], [6.168, 8.363, 15.887], [6.35, 5.144, 16.196], [7.827, 0.207, 18.157], [0.678, 8.177, 18.134], [8.846, 5.094, 14.426], [6.072, 10.21, 13.903], [9.848, 0.988, 14.198]]}, "structure_after_r2SCAN": {"cell_angstrom": [10.5, 10.5, 29.0], "elements": "O O O O Si O O Si O O O Si O O Si O O Si O O O O O O O O O O Si O Si O Si O O Si O Si O O O O Si O Si O O Si O O Si Si Si O O Si O O O O O Si Si O Si Si O Si Si Si O O O O O O O O O O Hf Hf Hf Hf Hf O Hf O O Hf Hf O O O O O O O O Hf O O O Hf Hf O Hf O O Hf Hf O Hf O O Hf O O O O O O Hf O O Hf Hf Hf O O Hf Hf Hf O Hf O O O O O O O O O Pm O Pm O O Pm Eu Pm O O Pm O Eu O O O O O Pm O", "tags": "01000010101100001000110010110110011101110110101010101000111111100011011021212121222121112212122222112212122111122221211112211211211122221111122111111111111111111111", "positions_angstrom": [[1.927, 1.31, 7.451], [8.009, 9.872, 12.874], [3.949, 4.829, 5.68], [0.362, 1.265, 5.33], [1.901, 1.433, 5.818], [4.692, 8.739, 5.196], [7.666, 9.283, 9.67], [2.369, 4.428, 5.81], [9.498, 1.178, 11.526], [0.579, 6.617, 7.254], [3.888, 3.984, 14.898], [7.322, 6.166, 10.55], [9.398, 4.539, 7.031], [5.057, 4.369, 7.88], [8.849, 8.543, 5.875], [2.846, 0.21, 5.304], [5.83, 10.314, 11.251], [0.757, 1.27, 8.567], [10.086, 7.746, 5.154], [2.122, 8.178, 5.675], [7.373, 1.848, 13.308], [9.253, 3.867, 16.142], [7.41, 8.107, 5.242], [7.438, 3.297, 8.256], [3.14, 3.544, 12.344], [5.612, 6.641, 6.489], [5.13, 8.323, 9.689], [2.937, 6.056, 13.491], [5.364, 5.053, 6.45], [-0.23, 3.714, 11.672], [3.801, 4.605, 13.391], [6.166, 9.104, 7.314], [8.04, 3.655, 6.779], [1.457, 1.581, 12.112], [0.042, 5.14, 9.381], [8.656, 8.11, 9.021], [9.86, 1.13, 7.763], [3.063, 1.919, 12.25], [3.88, 1.211, 13.468], [0.624, 2.465, 9.666], [2.357, 2.89, 5.256], [9.917, 8.025, 9.976], [9.939, 4.822, 14.982], [6.804, 4.389, 5.968], [0.222, 2.247, 11.227], [1.598, 4.3, 7.265], [-0.244, 6.308, 15.655], [5.981, 8.136, 6.006], [5.738, 2.503, 9.998], [1.528, 5.65, 5.055], [5.123, 1.032, 10.244], [9.491, 1.085, 6.176], [6.104, 3.792, 9.055], [8.904, 10.156, 5.724], [3.611, 9.394, 7.502], [0.962, 7.053, 5.736], [8.662, 5.625, 11.273], [0.783, 6.041, 11.823], [7.733, 6.76, 9.113], [1.026, 10.496, 9.499], [6.323, 4.95, 10.186], [8.658, 0.855, 12.948], [6.411, 8.856, 10.588], [8.875, 8.168, 7.45], [4.966, 9.235, 8.393], [0.256, 5.11, 7.769], [6.735, 7.477, 11.434], [10.207, 5.189, 10.973], [3.306, 9.262, 5.902], [1.846, 6.985, 12.611], [5.113, 0.291, 8.855], [8.444, 2.309, 5.956], [2.337, 6.693, 23.432], [2.264, 0.312, 19.674], [2.333, 1.444, 23.435], [5.818, 0.275, 19.794], [5.834, 9.133, 23.491], [7.642, 3.098, 17.922], [4.082, 1.483, 21.481], [3.743, 5.669, 17.741], [9.335, 5.322, 21.961], [4.085, 2.736, 23.065], [0.586, 7.985, 23.063], [0.538, 8.097, 15.596], [7.584, 7.986, 23.062], [0.946, 7.883, 13.675], [0.664, 7.028, 19.353], [2.399, 8.147, 19.278], [7.584, 1.486, 21.48], [0.585, 2.735, 23.064], [0.558, 1.662, 19.423], [2.335, 9.134, 23.494], [4.799, 8.104, 17.92], [0.586, 4.207, 21.675], [0.581, 1.484, 21.479], [2.335, 3.884, 23.492], [9.333, 6.69, 23.433], [7.582, 6.735, 21.478], [4.092, 0.227, 17.771], [2.171, 9.789, 17.749], [5.833, 6.692, 23.433], [9.335, 3.881, 23.486], [7.428, 8.321, 17.956], [2.337, 10.572, 21.966], [9.221, 9.528, 18.13], [5.834, 1.443, 23.435], [5.834, 5.322, 21.962], [9.379, 2.804, 19.644], [9.308, 5.553, 19.87], [9.374, 4.21, 18.178], [4.13, 1.609, 19.379], [7.584, 9.458, 21.675], [5.835, 10.572, 21.965], [9.335, 9.13, 23.486], [5.835, 3.884, 23.49], [7.512, 1.678, 19.362], [4.082, 6.733, 21.476], [0.677, 3.916, 14.549], [7.975, 5.75, 17.769], [0.704, 3.023, 17.819], [9.29, 0.285, 19.851], [4.084, 4.206, 21.676], [4.084, 7.984, 23.063], [9.291, 8.958, 16.017], [0.647, 5.517, 18.055], [7.585, 2.736, 23.064], [7.772, 6.885, 19.395], [5.918, 9.755, 17.284], [4.085, 9.456, 21.676], [2.383, 5.619, 19.893], [2.287, 4.235, 18.374], [3.992, 6.954, 19.317], [9.336, 10.572, 21.963], [0.588, 9.458, 21.676], [2.335, 5.321, 21.963], [7.584, 4.208, 21.674], [2.339, 2.843, 19.78], [5.869, 5.937, 19.692], [5.744, 2.797, 19.577], [5.769, 0.673, 15.775], [2.036, 0.552, 16.071], [9.335, 1.44, 23.436], [0.584, 6.733, 21.478], [3.875, 3.008, 17.74], [4.231, 6.865, 15.798], [3.682, 1.309, 10.889], [0.216, 1.924, 15.695], [5.317, 4.968, 12.965], [2.476, 8.347, 16.194], [3.84, 1.783, 15.756], [6.834, 3.99, 14.104], [7.823, 7.039, 15.821], [9.391, 8.094, 19.6], [2.449, 8.089, 11.639], [0.6, 9.35, 11.214], [0.301, 0.388, 17.833], [5.863, 4.395, 17.916], [5.941, 8.522, 15.488], [6.125, 5.462, 15.829], [7.629, 0.341, 17.799], [0.497, 8.377, 17.751], [8.601, 5.272, 14.128], [5.991, 10.309, 13.721], [9.776, 0.913, 14.088]]}, "notes_on_the_results": {"known_limit": "Where our DFT code holds a lanthanide's 4f shell in the core, it uses pslibrary's PAW files with an added f projector. That projector was set by agreement with VASP, so a repeat in VASP isn't wholly independent. "}, "run_times": ["melt and quench of 2 cells with the learned potential PET-MAD, 64 runs (164 atoms): 1,916 to 7,999 s each on 4 vCPUs (AMD EPYC, Intel Xeon).", "r²SCAN relaxation in VASP, 128 runs (164 atoms): 861 to 7,116 s each on 16 vCPUs (AMD EPYC, Intel Xeon).", "HSE06 single point in VASP, 4 runs (164 atoms): 1,146 to 2,007 s each on 16 vCPUs (AMD EPYC)."]}